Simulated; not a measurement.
{"formula": "BaAgW2O8", "space_group": "P-1", "property": "infrared spectrum", "method": {"name": "r²SCAN, from the harmonic vibrations at Γ and the Born charges, with those charges from Berry phases, and with the electronic permittivity in HSE06", "program": "dft", "known_error": "In our tests of r²SCAN on 200 measured infrared and Raman lines of 41 crystals, half of the frequencies were within 1.6% and nine in ten within 7%, soft ones worst, but no intensity was compared with a measurement; none of those tests was on a magnet."}, "notes": ["In our tests HSE06's electronic permittivity was 5% below the measured one in MnO, and 7 to 25% below PBEsol+U's in four oxides.", "By symmetry, the optical modes are 15Ag, seen in Raman spectra alone; and 18Au, seen in infrared spectra alone.", "Only a few kinds of bond are examined in naming a mode's motion, so it may also stretch others.", "The lines are at their harmonic, transverse frequencies. Stability away from Γ wasn't calculated. Intensities are areas, averaged over directions and for a mole of the formula as it's written. A relative one has the largest as 100, and is null where symmetry forbids the line. Only the main shares of the kinetic energy are given.", "The values leave out spin–orbit coupling.", "The remaining notes are on the crystal's structure and ground state.", "r²SCAN can choose the wrong magnetic order, or give one to a crystal that really has none."], "caution": "Some of these results are doubtful; see the notes after them.", "structure": {"cell": {"a": 4.965, "b": 6.244, "c": 6.738, "alpha": 108.26, "beta": 91.32, "gamma": 110.83}, "sites": [["Ag", "1a", 0, 0, 0], ["Ba", "1f", 0.5, 0, 0.5], ["W", "2i", 0.2476, 0.5222, 0.8453], ["O", "2i", 0.1355, 0.676, 0.1601], ["O", "2i", 0.2258, 0.7853, 0.797], ["O", "2i", 0.285, 0.3461, 0.5961], ["O", "2i", 0.3519, 0.3113, 0.0043]], "relaxed_in": "r²SCAN", "starting_structure": "a calculated one from the Alexandria database"}, "values": {"infrared_active_lines": 18, "strongest_line_cm-1": 577, "its_intensity_km_per_mol": 3491, "total_intensity_km_per_mol": 11315, "highest_polar_longitudinal_frequency_cm-1": 944, "lines": [{"frequency_cm-1": 39, "symmetry": "Au", "relative_intensity": 2, "raman_active": false, "kinetic_energy": "Ba 75%"}, {"frequency_cm-1": 90, "symmetry": "Au", "relative_intensity": 0, "raman_active": false, "kinetic_energy": "Ba 74%"}, {"frequency_cm-1": 98, "symmetry": "Au", "relative_intensity": 0, "raman_active": false, "kinetic_energy": "Ag 82%"}, {"frequency_cm-1": 100, "symmetry": "Ag", "relative_intensity": null, "raman_active": true, "kinetic_energy": "W 87%"}, {"frequency_cm-1": 106, "symmetry": "Au", "relative_intensity": 4, "raman_active": false, "kinetic_energy": "Ba 67%, O 19%"}, {"frequency_cm-1": 136, "symmetry": "Au", "relative_intensity": 0, "raman_active": false, "kinetic_energy": "Ag 63%, O 25%"}, {"frequency_cm-1": 139, "symmetry": "Ag", "relative_intensity": null, "raman_active": true, "kinetic_energy": "O 56%, W 44%"}, {"frequency_cm-1": 157, "symmetry": "Ag", "relative_intensity": null, "raman_active": true, "kinetic_energy": "W 54%, O 46%"}, {"frequency_cm-1": 181, "symmetry": "Au", "relative_intensity": 2, "raman_active": false, "kinetic_energy": "Ag 46%, O 46%"}, {"frequency_cm-1": 187, "symmetry": "Ag", "relative_intensity": null, "raman_active": true, "kinetic_energy": "O 71%, W 29%"}, {"frequency_cm-1": 206, "symmetry": "Au", "relative_intensity": 0, "raman_active": false, "kinetic_energy": "O 65%, Ag 18%"}, {"frequency_cm-1": 226, "symmetry": "Au", "relative_intensity": 7, "raman_active": false, "kinetic_energy": "O 71%, Ag 17%"}, {"frequency_cm-1": 227, "symmetry": "Ag", "relative_intensity": null, "raman_active": true, "kinetic_energy": "O 58%, W 42%"}, {"frequency_cm-1": 255, "symmetry": "Ag", "relative_intensity": null, "raman_active": true, "kinetic_energy": "O 98%"}, {"frequency_cm-1": 256, "symmetry": "Au", "relative_intensity": 4, "raman_active": false, "kinetic_energy": "O 74%, W 16%"}, {"frequency_cm-1": 282, "symmetry": "Ag", "relative_intensity": null, "raman_active": true, "kinetic_energy": "O 89%"}, {"frequency_cm-1": 292, "symmetry": "Au", "relative_intensity": 31, "raman_active": false, "kinetic_energy": "O 85%"}, {"frequency_cm-1": 314, "symmetry": "Ag", "relative_intensity": null, "raman_active": true, "kinetic_energy": "O 92%"}, {"frequency_cm-1": 361, "symmetry": "Au", "relative_intensity": 4, "raman_active": false, "kinetic_energy": "O 86%"}, {"frequency_cm-1": 382, "symmetry": "Ag", "relative_intensity": null, "raman_active": true, "kinetic_energy": "O 96%"}, {"frequency_cm-1": 385, "symmetry": "Au", "relative_intensity": 6, "raman_active": false, "kinetic_energy": "O 96%"}, {"frequency_cm-1": 414, "symmetry": "Au", "relative_intensity": 5, "raman_active": false, "kinetic_energy": "O 96%"}, {"frequency_cm-1": 465, "symmetry": "Au", "relative_intensity": 39, "raman_active": false, "kinetic_energy": "O 90%"}, {"frequency_cm-1": 506, "symmetry": "Ag", "relative_intensity": null, "raman_active": true, "kinetic_energy": "O 100%"}, {"frequency_cm-1": 540, "symmetry": "Ag", "relative_intensity": null, "raman_active": true, "kinetic_energy": "O 100%"}, {"frequency_cm-1": 577, "symmetry": "Au", "relative_intensity": 100, "raman_active": false, "kinetic_energy": "O 91%", "motion": "stretches W–O"}, {"frequency_cm-1": 682, "symmetry": "Au", "relative_intensity": 44, "raman_active": false, "kinetic_energy": "O 92%", "motion": "stretches W–O"}, {"frequency_cm-1": 685, "symmetry": "Ag", "relative_intensity": null, "raman_active": true, "kinetic_energy": "O 96%", "motion": "stretches W–O"}, {"frequency_cm-1": 707, "symmetry": "Ag", "relative_intensity": null, "raman_active": true, "kinetic_energy": "O 95%", "motion": "stretches W–O"}, {"frequency_cm-1": 775, "symmetry": "Ag", "relative_intensity": null, "raman_active": true, "kinetic_energy": "O 95%", "motion": "stretches W–O"}, {"frequency_cm-1": 775, "symmetry": "Au", "relative_intensity": 54, "raman_active": false, "kinetic_energy": "O 93%", "motion": "stretches W–O"}, {"frequency_cm-1": 899, "symmetry": "Au", "relative_intensity": 21, "raman_active": false, "kinetic_energy": "O 97%", "motion": "stretches W–O"}, {"frequency_cm-1": 920, "symmetry": "Ag", "relative_intensity": null, "raman_active": true, "kinetic_energy": "O 94%", "motion": "stretches W–O"}]}, "ground_state": {"method": "r²SCAN", "program": "dft", "energy_above_hull_meV_per_atom": 40, "magnetic_order": "antiferromagnetic"}, "notes_on_the_results": {"notes": ["Those differ slightly, which adds to the error of any difference between the runs, and can by itself fail a check.", "The Born charges, as means over directions and each element's atoms, are 2.42 for Ag, 3.10 for Ba, 5.92 for W and −2.17 for O. A line's dipole needn't follow from the mean Born charges, since their principal values run from 0.65 to 3.83 for Ag, from 2.61 to 3.97 for Ba, from 4.31 to 6.94 for W and from −4.42 to −0.58 for O.", "The remaining notes are on the crystal's structure and ground state.", "Without a U, the gap in r²SCAN of a compound with moments on an open d shell can be several times too narrow."]}, "run_times": {"this_property": ["r²SCAN finite-difference Γ-point phonons with their ground state (24 atoms, 120 k-points, spin-polarised): 30 min on 16 vCPUs (Intel Xeon).", "r²SCAN single point with Berry-phase polarisation, 37 runs (24 atoms, 144 k-points, spin-polarised): 23 s to 3.4 min each on 16 vCPUs, summing to 56 min.", "HSE06 single point (24 atoms, 24 k-points, spin-polarised): 74 s on 16 vCPUs (Intel Xeon).", "HSE06 DFPT permittivity and Born charges with their ground state (24 atoms, 24 k-points, further k-points of its own for the field's response, spin-polarised): 18 min on 32 vCPUs (Intel Xeon).", "r²SCAN finite-difference Γ-point phonons with their ground state (24 atoms, 462 k-points, spin-polarised): 5.3 h on 16 vCPUs (Intel Xeon).", "Together these used 118 vCPU-hours."]}}